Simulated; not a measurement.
{"fragment": "N2", "formula": "N2", "face": "β-Mo₂N(001)", "about": "Part of a network of reactions for the thermal atomic layer deposition of Mo2N on itself. The slab was cut from the crystal at rev-vdW-DF2's lattice (a = 4.244, c = 7.987 Å), and is 10.3 Å thick, with its lowest 67% of atoms held and Mo and N outermost. In rev-vdW-DF2 it had the lowest surface energy of 12 endings with the film's own formula, of 8 low-index faces that aren't polar, each in its smallest cell. In rev-vdW-DF2's tests of this slab with Cl, CO and an adatom, a finer k-mesh than the energies' moved an energy of adsorption by up to 0.03 eV (1.3%), a wider cell (where the site was the same) by 0.01 eV (0.4%), and more held layers by 0.01 eV (0.6%), where the percentages are of those energies' mean size. In rev-vdW-DF2 3.5% of the bulk crystal's phonon modes are imaginary, down to 125i cm⁻¹, so it may distort, though this slab didn't. By that functional's static energies this ending would take up more N wherever the film is stable, so a lone fragment here binds to a face that would probably be partly covered. Vibrations are taken on a rigid slab, so by the reduced mass the stretch of a bond to one of its N, other than H's, can be a quarter or more too low. The film is taken to be this form of the crystal, though it may grow in another, or be amorphous.", "method": "Plane-wave PAW DFT. rev-vdW-DF2 made the structures and vibrations, from starts that learned potentials proposed, and r²SCAN+rVV10, optB88-vdW and RPBE are single points on those structures. optB88-vdW is close kin to rev-vdW-DF2, so their agreement shows little, and RPBE has no dispersion, so it binds large fragments too weakly. A star marks what is adsorbed. Each fragment is alone in its cell on a clean face, where a film that grows is crowded and rough. Energies are electronic, with no zero-point energy unless they say so. The slab is Mo72N36, with its lowest 72 atoms held, in a cell of 1.08 nm² by 27.5 Å, with a dipole correction. Its k-mesh is 2×2 shifted for structures and 3×3 shifted for energies, which are extrapolated from a Gaussian smearing of 0.2 eV. Each energy had a search for lower electronic states. rev-vdW-DF2's also tested for a magnet, and the other methods have spin only where it found one. Free molecules and solids were relaxed in rev-vdW-DF2 too, in cells and meshes of their own, and each method has one cutoff for them and the slab. Atoms count as bonded within 1.22 times the sum of their covalent radii plus 0.1 Å, and hollows of different stacking aren't told apart. Wavenumbers are with the slab held still, so by the reduced mass the stretch of a bond to one of its atoms is too low, by up to about half where that atom is much the lighter.", "search": "The learned potential PET-MAD relaxed 40 starts, which were made by docking it at random sites. It then tried 16 changes to the lowest. Another learned potential relaxed 48 more starts. DFT relaxed 2 of the proposed structures.", "known_errors": ["Against 9 binding energies of H, O and small molecules on Ru, Rh and Ir, derived from measurements, the mean absolute error was 0.33 eV (29% of the mean size) in rev-vdW-DF2, 0.49 (43%) in r²SCAN+rVV10, 0.33 (29%) in optB88-vdW and 0.29 (25%) in RPBE. In rev-vdW-DF2, all of them were too strong. RPBE's error is mostly that of NH₃ and two alkanes, which it binds too weakly or not at all. In rev-vdW-DF2, 7 differences between them of over 0.2 eV (0.61 on average) were 25% off, and 100% had the right sign. So rev-vdW-DF2 missed our pass mark (0.2 eV and 25%, with differences under 50% off and 85% right in sign). Trends between faces are barely tested. No measured case had a halogen, a precursor or a large ligand, or was on Mo or a compound.", "A random 75 early fragments were searched again, about three times as hard and from another seed. In rev-vdW-DF2 that found a state over 0.1 eV lower (3% of a mean formation energy) in 6 of them, by at most 0.8 eV. The larger ones among them had had about 50 to 65 starts on PET-MAD, where later ones have 112."], "adsorption_energy_eV": {"reaction": "N2(g) → N2*", "rev-vdW-DF2": -1.45, "r²SCAN+rVV10": -1.52, "optB88-vdW": -1.38, "RPBE": -0.55, "range": "0.97 eV, 79% of their mean size (0.14 eV without RPBE)", "signs": "agree"}, "formation_energy_eV": {"reaction": "2 NH3(g) → N2* + 3 H2(g)", "rev-vdW-DF2": 0.24, "r²SCAN+rVV10": 0.47, "optB88-vdW": 0.17, "RPBE": 1.06, "range": "0.89 eV, 184% of their mean size (0.30 eV without RPBE)", "signs": "agree"}, "desorption": {"about": "Whole, by detailed balance with an ideal gas, assuming that every collision sticks with no barrier, on 15 sites a nm². It may react sooner. The adsorbate's atoms vibrate harmonically on a rigid slab, with imaginary modes and those under 50 cm⁻¹ raised to that, which understates the entropy of what is loosely bound.", "°C": [200, 300, 400], "rev-vdW-DF2_zero_point_change_on_adsorbing_eV": 0.06, "free_energy_of_adsorption_at_10_Pa_eV": {"rev-vdW-DF2": [-0.22, 0.03, 0.29], "r²SCAN+rVV10": [-0.29, -0.04, 0.21], "optB88-vdW": [-0.15, 0.1, 0.35], "RPBE": [0.67, 0.93, 1.18]}, "log10_rate_constant_per_s": {"rev-vdW-DF2": [1.8, 4.4, 6.2], "r²SCAN+rVV10": [1.1, 3.8, 5.7], "optB88-vdW": [2.6, 5.0, 6.8], "RPBE": [11.4, 12.3, 12.9], "range": [10.3, 8.5, 7.2], "range_without_RPBE": [1.5, 1.2, 1.1]}}, "in_rev-vdW-DF2": {"bonded": "N to 2 Mo (×2)", "bonds_to_the_slab_Å": {"N1–Mo(s)": [2.08, 2.08], "N2–Mo(s)": [2.08, 2.08]}, "own_bonds_Å": {"N1–N2": 1.32}, "bader_charge_e": -1.32, "bader_charges_e": {"N1": -0.66, "N2": -0.66}, "work_function_eV": {"clean": 4.15, "with_it": 4.44}, "d_band_centre_of_the_bonded_atoms_when_clean_eV": -0.3, "largest_move_of_a_slab_atom_Å": 0.14, "wavenumbers_cm-1": "292 383 429 527 566 1045", "poses_and_their_eV_above_it_on_the_structures_mesh": [["N to 2 Mo (×2)", 0.0], ["N to 1 Mo", 0.54]], "structure_Å": "N1 0.00 0.00 1.07; N2 -1.32 -0.02 1.07; Mo(s) 0.80 1.40 -0.25; Mo(s) 0.77 -1.45 -0.22; Mo(s) -2.12 -1.42 -0.25; Mo(s) -2.09 1.43 -0.22"}, "run_times": ["a search for a fragment's poses with the learned potential PET-MAD (110 atoms): 237 s on 16 vCPUs (Intel Xeon).", "relaxations with a learned potential, and not DFT (110 atoms): 5 s on one shared H100.", "rev-vdW-DF2 relaxation of a slab, 3 runs (108 to 110 atoms): 56 to 148 s each on 16 vCPUs (AMD EPYC, Intel Xeon).", "rev-vdW-DF2 single point on a slab, with a search for lower electronic states, 3 runs (108 to 110 atoms): 31 to 1,487 s each on 16 vCPUs (AMD EPYC, Intel Xeon).", "r²SCAN+rVV10 single point on a slab, with a search for lower electronic states, 2 runs (108 to 110 atoms): 227 to 316 s each on 16 vCPUs (AMD EPYC, Intel Xeon).", "optB88-vdW single point on a slab, with a search for lower electronic states, 2 runs (108 to 110 atoms): 84 to 95 s each on 16 vCPUs (AMD EPYC, Intel Xeon).", "RPBE single point on a slab, with a search for lower electronic states, 2 runs (108 to 110 atoms): 122 to 181 s each on 16 vCPUs (Intel Xeon).", "rev-vdW-DF2 force constants of an adsorbate by finite differences in the DFT code (110 atoms): 333 s on 16 vCPUs (Intel Xeon)."]}